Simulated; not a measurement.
{"material": "amorphous Si₆₈H₂₃N₉ at 2.137 g/cm³", "family": "covalent amorphous films", "design": {"base": "Si", "second": "H", "second_percent": 23, "third": "N", "third_percent": 9, "fourth": null, "fourth_percent": 0, "packing": 93}, "nominal_atomic_percent": {"H": 23.0, "N": 9.0, "Si": 68.0}, "method": "One cell of this glass, which learned potentials quenched from the melt and DFT then relaxed. One cell's values scatter about the glass's. Springs hindered gas molecules from forming while it was hot, and where there is Si they also hinder any O from bonding to C or H. The density is an input. So fast a quench leaves far more dangling bonds than a real film has, and the composition may really crystallise or unmix. VASP then calculated the cells in r²SCAN+rVV10 at one k-point, without spin. A cell counts as relaxed if no force is over 0.15 eV/Å. A learned potential proposes how the ions follow a strain or a field, and directions in which it slides are pinned. That can leave one cell's modulus a fifth too high. The moduli are Voigt's averages, an upper bound. Neighbours are counted within 0.4 Å of the sum of their covalent radii but not across four-membered rings, and their means are over the atoms other than hydrogen. The mean bond length averages each kind of bond's median, and leaves out bonds to hydrogen. The formation energy is from the elements' crystals and molecules, whose runs had their own cutoff and k-meshes, with no correction. The electrons' responses are plain r²SCAN's. The spectrum is of independent electrons on a finer mesh, with the empty bands raised by HSE06's shift. The index is at 633 nm, from ε∞ in a finite field, with that spectrum's dispersion. A defect's absorption can pull a cell's index below √ε∞.", "check_against_measurements": {"summary": "Against measurements on deposited films, at their measured densities, this method's mean error, and its root-mean-square error in a change, were: Young's modulus 15% high and 31% (9 cases, and 4 with no value); index 31% high and 76% (10 cases, and 7 with no value); dielectric constant κ 4% low and 23% (13 cases, and 1 with no value). Over amorphous materials of all sorts, they were 1% high and 2% for 50 bond lengths, and 1% high and 13% for 53 coordination numbers. The index did no better than predicting no change. No formation energy or thermal conductivity was compared.", "properties": {"Young's modulus": {"bar": "missed, with an error in a change of 31%, against a bar of 22% and 143% for predicting no change", "least_change_taken_as_resolved": "37%"}, "dielectric constant κ": {"bar": "missed, with an error in a change of 23%, against a bar of 15% and 40% for predicting no change", "least_change_taken_as_resolved": "27%"}, "mean bond length": {"bar": "missed, with an error in a change of 2.7% among films, against a bar of 2% and 22% for predicting no change", "least_change_taken_as_resolved": "4%"}, "mean coordination number": {"bar": "missed, with an error in a change of 13% (15% among films), against a bar of 10% and 69% for predicting no change", "least_change_taken_as_resolved": "17%"}}, "failed": {"refractive index": "an error in a change of 76%, against a bar of 3.5% and 18% for predicting no change"}}, "atoms_in_the_cell": {"H": 27, "N": 11, "Si": 80}, "density_g_per_cm3": 2.137, "youngs_modulus_gpa": 93.794, "mean_coordination": 3.868, "mean_bond_length_angstrom": 2.251, "formation_energy_ev_per_atom": 0.039, "pressure_gpa": -0.15, "static_dielectric_constant": 13.621, "refractive_index": 3.53, "bulk_modulus_gpa": 58.708, "shear_modulus_gpa": 38.012, "electronic_dielectric_constant": 11.13, "hse06_gap_between_levels_at_gamma_ev": 0.755, "failures": [], "structure_from_the_learned_potential": {"cubic_cell_side_angstrom": 12.357, "positions_angstrom": {"H": [[0.645, 5.084, 7.0], [2.819, 6.285, 0.783], [6.548, 1.974, 7.623], [2.089, 7.411, 6.168], [11.948, 3.384, 4.449], [1.501, 4.455, 4.387], [0.154, 6.159, 3.117], [0.134, 9.745, 9.185], [7.391, 7.632, 5.152], [7.977, 4.33, 3.646], [9.957, 2.088, 0.612], [4.994, 7.846, 10.988], [5.129, 12.142, 8.382], [7.126, 12.169, 4.863], [1.138, 0.852, 8.112], [7.444, 3.685, 1.848], [6.963, 5.26, 5.629], [11.711, 0.971, 9.578], [5.618, 6.617, 4.351], [5.059, 6.387, 6.906], [9.034, 6.077, 2.856], [10.877, 4.87, 6.773], [11.933, 6.648, 4.984], [2.864, 5.584, 11.013], [6.982, 12.249, 7.696], [2.566, 5.924, 5.648], [1.463, 2.867, 10.425]], "N": [[9.345, 6.535, 10.744], [10.774, 7.861, 8.745], [8.029, 8.087, 8.996], [2.786, 6.916, 5.614], [8.815, 6.476, 6.959], [1.817, 1.929, 3.768], [9.649, 9.044, 6.565], [11.187, 9.81, 4.298], [11.058, 7.03, 5.332], [0.107, 9.062, 6.653], [5.845, 6.97, 7.187]], "Si": [[10.092, 0.658, 1.043], [6.863, 9.396, 9.113], [3.608, 10.019, 10.869], [8.963, 2.28, 9.686], [5.812, 6.684, 11.457], [1.171, 1.483, 0.72], [5.184, 10.152, 5.864], [11.665, 9.244, 2.691], [7.596, 1.253, 4.222], [11.089, 3.117, 3.258], [0.736, 10.709, 6.509], [8.225, 0.123, 2.232], [9.007, 2.425, 5.805], [4.209, 4.973, 11.207], [9.636, 8.786, 1.617], [10.439, 11.755, 11.472], [11.939, 4.772, 11.906], [12.328, 8.532, 8.311], [9.103, 10.673, 6.419], [8.03, 3.74, 11.227], [4.546, 0.461, 2.113], [6.501, 0.795, 0.942], [9.278, 4.197, 4.335], [0.326, 3.572, 1.491], [8.564, 0.098, 10.202], [0.455, 6.845, 11.209], [11.161, 0.749, 3.075], [2.5, 11.994, 10.162], [6.373, 0.02, 11.145], [5.944, 10.108, 11.231], [5.247, 8.561, 7.63], [10.695, 11.454, 4.665], [7.759, 2.839, 7.763], [10.661, 9.491, 11.969], [11.192, 11.993, 6.887], [4.511, 3.686, 0.736], [10.035, 5.768, 5.939], [6.899, 4.481, 9.224], [10.665, 7.658, 10.481], [7.942, 11.307, 8.307], [4.654, 3.398, 9.553], [1.217, 1.919, 7.071], [6.294, 7.099, 1.367], [3.257, 8.825, 8.866], [4.809, 6.345, 3.139], [3.596, 9.797, 4.168], [3.169, 3.322, 7.68], [0.458, 12.199, 11.591], [4.2, 10.44, 2.035], [9.306, 7.903, 7.834], [6.169, 9.456, 1.193], [11.17, 2.26, 9.058], [2.475, 10.943, 8.056], [7.944, 10.191, 2.556], [2.567, 9.542, 0.542], [4.338, 1.841, 6.096], [1.855, 11.317, 4.513], [0.331, 10.3, 0.695], [11.176, 1.931, 6.761], [1.109, 0.58, 2.884], [1.552, 4.994, 8.181], [7.304, 10.528, 4.864], [8.672, 6.635, 1.527], [9.555, 5.345, 12.015], [2.346, 1.135, 5.222], [1.991, 3.59, 3.269], [1.799, 7.377, 0.687], [4.377, 12.009, 7.102], [1.625, 7.138, 9.133], [7.752, 6.654, 9.989], [0.853, 7.439, 2.774], [4.302, 4.041, 3.008], [11.091, 8.711, 5.652], [0.377, 3.756, 9.887], [7.228, 6.59, 6.207], [2.903, 7.566, 3.994], [6.756, 3.072, 0.673], [3.479, 1.658, 0.395], [5.314, 1.99, 3.935], [4.322, 1.188, 10.577]]}}, "structure_relaxed_by_dft": {"cubic_cell_side_angstrom": 12.357, "positions_angstrom": {"H": [[0.697, 5.031, 6.983], [2.833, 6.273, 0.774], [6.496, 2.025, 7.616], [2.086, 7.416, 6.169], [11.988, 3.36, 4.514], [1.507, 4.478, 4.413], [0.065, 6.136, 2.999], [0.185, 9.732, 9.196], [7.383, 7.676, 5.112], [8.01, 4.302, 3.652], [9.91, 2.11, 0.609], [4.958, 7.83, 10.979], [5.216, 11.994, 8.373], [7.072, 12.122, 4.905], [1.109, 0.924, 8.295], [7.39, 3.746, 1.877], [6.966, 5.286, 5.565], [11.612, 1.097, 9.738], [5.606, 6.696, 4.323], [5.092, 6.34, 6.963], [8.977, 6.085, 2.879], [10.874, 4.86, 6.815], [12.029, 6.638, 5.089], [2.89, 5.571, 10.98], [7.034, 12.35, 7.619], [2.554, 5.909, 5.671], [1.436, 2.814, 10.461]], "N": [[9.349, 6.539, 10.713], [10.788, 7.877, 8.727], [8.039, 8.123, 8.964], [2.74, 6.904, 5.578], [8.823, 6.504, 6.912], [1.849, 1.916, 3.784], [9.674, 9.053, 6.533], [11.238, 9.827, 4.323], [11.126, 7.018, 5.368], [0.149, 9.069, 6.66], [5.849, 7.003, 7.127]], "Si": [[10.11, 0.689, 1.06], [6.884, 9.456, 9.021], [3.613, 10.027, 10.837], [8.891, 2.317, 9.712], [5.824, 6.691, 11.432], [1.152, 1.459, 0.735], [5.072, 10.141, 5.775], [11.659, 9.274, 2.714], [7.616, 1.163, 4.292], [11.127, 3.095, 3.315], [0.788, 10.723, 6.485], [8.236, 0.119, 2.25], [9.023, 2.405, 5.856], [4.232, 4.966, 11.211], [9.633, 8.797, 1.631], [10.418, 11.756, 11.477], [11.954, 4.817, 11.942], [0.008, 8.525, 8.307], [8.981, 10.616, 6.243], [7.987, 3.776, 11.267], [4.557, 0.476, 2.121], [6.52, 0.805, 0.956], [9.303, 4.165, 4.357], [0.344, 3.57, 1.525], [8.57, 0.103, 10.17], [0.474, 6.887, 11.189], [11.154, 0.728, 3.127], [2.502, 12.023, 10.124], [6.398, 0.01, 11.158], [5.948, 10.097, 11.169], [5.235, 8.584, 7.577], [10.611, 11.462, 4.756], [7.725, 2.865, 7.765], [10.638, 9.492, 11.969], [11.285, 11.971, 6.953], [4.467, 3.682, 0.757], [10.066, 5.762, 5.941], [6.918, 4.52, 9.237], [10.659, 7.672, 10.458], [7.995, 11.377, 8.189], [4.706, 3.383, 9.578], [1.206, 1.841, 7.117], [6.282, 7.108, 1.347], [3.265, 8.821, 8.843], [4.805, 6.347, 3.119], [3.525, 9.747, 4.075], [3.2, 3.242, 7.749], [0.446, 12.195, 11.57], [4.203, 10.459, 1.989], [9.327, 7.93, 7.805], [6.154, 9.461, 1.119], [11.102, 2.364, 9.125], [2.499, 10.954, 8.021], [7.907, 10.19, 2.487], [2.572, 9.558, 0.509], [4.339, 1.824, 6.113], [1.858, 11.295, 4.497], [0.318, 10.281, 0.682], [11.175, 1.881, 6.863], [1.092, 0.58, 2.912], [1.591, 4.95, 8.178], [7.189, 10.324, 4.803], [8.664, 6.65, 1.538], [9.548, 5.371, 12.02], [2.347, 1.107, 5.251], [2.006, 3.586, 3.316], [1.827, 7.379, 0.672], [4.414, 11.996, 7.115], [1.648, 7.106, 9.115], [7.75, 6.678, 9.952], [0.79, 7.419, 2.722], [4.32, 4.027, 3.04], [11.141, 8.712, 5.658], [0.397, 3.77, 9.939], [7.239, 6.608, 6.165], [2.84, 7.512, 3.943], [6.722, 3.099, 0.706], [3.465, 1.635, 0.401], [5.333, 1.966, 3.961], [4.357, 1.189, 10.59]]}}, "run_times": ["melt and quenches on learned NEPs in LAMMPS, and an anneal on PET-MAD-S 1.6, 6 runs (118 to 119 atoms): 5,332 to 7,005 s each on 4 vCPUs (AMD EPYC).", "r²SCAN+rVV10 relaxation in VASP, 6 runs (118 to 119 atoms): 425 to 1,588 s each on 16 vCPUs (AMD EPYC).", "r²SCAN response to a field in VASP, 4 runs (118 to 119 atoms): 1,915 to 3,576 s each on 16 vCPUs (AMD EPYC).", "r²SCAN+rVV10 force constants in VASP, 4 runs (118 to 119 atoms): 1,001 to 1,792 s each on 16 vCPUs (AMD EPYC, Intel Xeon).", "r²SCAN+rVV10 elastic constants in VASP, 6 runs (118 to 119 atoms): 922 to 2,172 s each on 16 vCPUs (AMD EPYC, Intel Xeon).", "HSE06 levels in VASP, 4 runs (118 to 119 atoms): 107 to 342 s each on 16 vCPUs (AMD EPYC).", "r²SCAN optical spectrum in VASP, 4 runs (118 to 119 atoms): 1,081 to 1,395 s each on 16 vCPUs (AMD EPYC)."]}